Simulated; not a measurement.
{"formula": "Na2InSbSe4", "space_group": "P2/m", "property": "Bader charges", "method": {"name": "r²SCAN+rVV10, with Bader's analysis of the density", "program": "our DFT code", "known_error": "In our tests on over 100 crystals, our DFT code's and VASP's mean charges of an element differed by 0.01 e in the median, and by about 0.3 e at most, in perchlorates, where our DFT code's match a calculation with all the electrons."}, "notes": ["A Bader charge is not an oxidation state: in a salt it's usually smaller, and in an alloy it also counts how the atoms share the space.", "Our own script averages the atoms' charges, and gives any maximum of the density on a bond between two like atoms of a non-metal or metalloid to those atoms.", "The values leave out spin–orbit coupling.", "The remaining notes are on the crystal's structure and ground state.", "Without spin–orbit coupling, a narrow gap in r²SCAN+rVV10 of a compound of Sb, Te, Hg or Tl can be too wide as well as too narrow."], "values": {"mean_charges_e": {"Na": 0.85, "In": 1.27, "Sb": 1.09, "Se": -1.01}, "mean_basin_volumes_Å3": {"Na": 9.6, "In": 16.9, "Sb": 21.5, "Se": 34.7}}, "structure": {"cell": {"a": 6.997, "b": 4.037, "c": 7.332, "beta": 108.55}, "sites": [["Na", "1a", 0, 0, 0], ["Na", "1e", 0.5, 0.5, 0], ["In", "1f", 0, 0.5, 0.5], ["Sb", "1g", 0.5, 0, 0.5], ["Se", "2m", 0.2328, 0, 0.7263], ["Se", "2n", 0.247, 0.5, 0.2666]], "relaxed_in": "r²SCAN+rVV10", "starting_structure": "a calculated one from the Alexandria database"}, "ground_state": {"method": "r²SCAN+rVV10", "program": "our DFT code", "energy_above_hull_meV_per_atom": 21, "magnetic_order": "none"}, "run_times": {"this_property": ["Our DFT code, r²SCAN+rVV10 single point with Bader charges (8 atoms, 200 k-points): 42 s on 4 vCPUs (Intel Xeon)."]}}